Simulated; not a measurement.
{"formula": "Cs3Re2OCl10", "space_group": "I4/mmm", "property": "Bader charges", "method": {"name": "r²SCAN+rVV10, with Bader's analysis of the density", "program": "our DFT code", "known_error": "In our tests on over 100 crystals, our DFT code's and VASP's mean charges of an element differed by 0.01 e in the median, and by about 0.3 e at most, in perchlorates, where our DFT code's match a calculation with all the electrons."}, "notes": ["Sites are numbered by element in the order of the structure's list, and are given only where an element's atoms differ by 0.05 e or more.", "A range is over the atoms of one site, which the magnetic order or its distortion makes unlike.", "A Bader charge is not an oxidation state: in a salt it's usually smaller, and in an alloy it also counts how the atoms share the space.", "Our own script averages the atoms' charges, and gives any maximum of the density on a bond between two like atoms of a non-metal or metalloid to those atoms.", "The values leave out spin–orbit coupling.", "The remaining notes are on the crystal's structure and ground state.", "Without a U, the gap in r²SCAN+rVV10 of a compound with moments on an open d shell can be several times too narrow.", "The magnetic orders were compared without spin–orbit coupling, which is strong on Re, and can change which is lowest.", "r²SCAN+rVV10 can choose the wrong magnetic order, or give one to a crystal that really has none."], "caution": "The crystal's structure or ground state is in some doubt; see the notes after the results.", "values": {"mean_charges_e": {"Cs": 0.88, "Re": 2.05, "O": -0.91, "Cl": -0.58}, "charges_of_unlike_sites_e": {"Re": {"from": 2.0, "to": 2.1}, "Cl1": -0.62, "Cl2": {"from": -0.6, "to": -0.55}}, "mean_basin_volumes_Å3": {"Cs": 35.8, "Re": 12.5, "O": 13.1, "Cl": 30.7}}, "structure": {"cell": {"a": 7.38, "c": 17.305}, "sites": [["Cs", "2a", 0, 0, 0], ["Cs", "4d", 0, 0.5, 0.25], ["Re", "4e", 0, 0, 0.3938], ["O", "2b", 0, 0, 0.5], ["Cl", "4e", 0, 0, 0.2555], ["Cl", "16m", 0.2257, 0.2257, 0.3891]], "relaxed_in": "r²SCAN+rVV10", "starting_structure": "a measured one from the Crystallography Open Database"}, "ground_state": {"method": "r²SCAN+rVV10", "program": "our DFT code", "energy_above_hull_meV_per_atom": 45, "magnetic_order": "antiferromagnetic"}, "notes_on_the_results": {"notes": ["The basins leave out 4% of the cell, where the density is under 0.001 electrons per bohr³.", "The remaining notes are on the crystal's structure and ground state.", "A distortion to a lower symmetry shifts atoms by up to 0.03 Å, which is averaged out in the structure that is given.", "The ground state's band edges weren't searched for again with spin–orbit coupling, so its gap with that may be too wide."]}, "run_times": {"this_property": ["Our DFT code, r²SCAN+rVV10 single point with Bader charges (32 atoms, 64 k-points, spin-polarised): 1.8 min on 16 vCPUs (AMD EPYC)."]}}